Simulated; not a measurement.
{"formula": "Bi2NiO6", "space_group": "Pnnm", "property": "orbital make-up of the electronic states", "method": {"name": "r²SCAN+U (U = 2.4 eV on Ni), with Löwdin's projections of the states", "program": "our DFT code", "known_error": "In our tests on eleven compounds of Cr to Ni, VASP's U, which acts on other orbitals than our DFT code's, gave the d states 1 to 9 points more of the valence edge, in one made the lowest empty state another band's, and moved the d states' centre up by up to 0.4 eV and the anion's p down by up to 0.6 in the five where those were compared, while another choice of orbitals often changes a share by 10 to 60% of itself."}, "notes": ["Our DFT code projects the states on free atoms' orbitals, made orthogonal by Löwdin's method, and our own script averages over energy, so counts and shares are approximate.", "A shell's centre is the mean energy of the middle 80% of its filled states, over all its element's atoms, and its marks are the means around their 10% and 90% points. Its count includes its share of the bonds, so a formally empty shell has one too.", "What a shell has below the lowest energy that is counted, as in the 2s bands of N, O and F, is left out, so its count can be short.", "Energies are from the valence-band top, and states are counted down to −12 eV, or −17 for Bi 6s. A shell may have gaps between its marks, so its centre is a mean and needn't be a level. Weight in a distant band can pull a mark far out, and the centre too.", "The U lowers the filled states of the shell that it acts on and raises the empty ones, so these figures depend on its size.", "The shares of the highest filled and the lowest empty state are means over any states that are degenerate with them. Those within 0.3 eV can differ, since a flatter band nearby can outweigh that state.", "The rest of the states lies in shells that aren't named, such as most elements' outer s, or in no orbital, as between the atoms. Most metals' empty p shells aren't projected on, so their neighbours' counts and shares take in part of that weight.", "These states are calculated without spin–orbit coupling, which would split Bi 6p.", "The remaining notes are on the crystal's structure and ground state.", "The ground state's band edges weren't searched for again with spin–orbit coupling, so its gap with that may be too wide. The ground state's two gaps alone don't show whether spin–orbit coupling has inverted the bands.", "In our tests on oxides of divalent Mn or Ni, the gap in r²SCAN with a U was mostly too narrow, by up to 1.8 eV.", "r²SCAN+U can choose the wrong magnetic order, or give one to a crystal that really has none."], "caution": "The crystal's structure or ground state is in some doubt; see the notes after the results.", "values": {"filled_shells": {"Bi 6s": {"electrons_per_atom": 1.1, "centre_eV": -9.44, "lower_mark_eV": -10.6, "upper_mark_eV": -6.3}, "Bi 6p": {"electrons_per_atom": 1.1, "centre_eV": -4.6, "lower_mark_eV": -6.0, "upper_mark_eV": -2.3}, "Ni 3d": {"electrons_per_atom": 8.1, "centre_eV": -2.64, "lower_mark_eV": -5.2, "upper_mark_eV": -0.8}, "O 2p": {"electrons_per_atom": 5.0, "centre_eV": -2.83, "lower_mark_eV": -6.0, "upper_mark_eV": -1.0}}, "shares_within_0.3_eV_of_the_valence_band_top_percent": {"O 2p": 68, "Ni 3d": 26, "Bi 6p": 2, "Bi 6s": 1, "the rest": 3}, "shares_within_0.3_eV_of_the_conduction_band_bottom_percent": {"O 2p": 65, "Bi 6s": 15, "Ni 3d": 11, "Bi 6p": 1, "the rest": 8}, "shares_of_the_highest_filled_state_percent": {"O 2p": 70, "Ni 3d": 27, "Bi 6s": 1, "Bi 6p": 1, "the rest": 2}, "shares_of_the_lowest_empty_state_percent": {"O 2p": 67, "Ni 3d": 20, "Bi 6s": 6, "the rest": 6}}, "structure": {"cell": {"a": 4.893, "b": 5.418, "c": 8.948}, "sites": [["Bi", "4e", 0, 0, 0.1867], ["Ni", "2c", 0, 0.5, 0], ["O", "4g", 0.1968, 0.178, 0], ["O", "8h", 0.2313, 0.6646, 0.1632]], "relaxed_in": "r²SCAN+U (U = 2.4 eV on Ni)", "starting_structure": "a calculated one from the Alexandria database"}, "ground_state": {"method": "r²SCAN+U", "program": "our DFT code", "energy_above_hull_meV_per_atom": 45, "magnetic_order": "antiferromagnetic"}, "notes_on_the_results": {"notes": ["The remaining notes are on the crystal's structure and ground state.", "Another structure of this formula, one from the Materials Project in space group P4_2/mnm, lies 32 meV per atom below the crystal.", "The electrons with a U may settle in several states, and this is the lowest that a search found in this cell."]}, "run_times": {"this_property": ["Our DFT code, r²SCAN+U single point with density of states (36 atoms, 72 k-points, 420-point k-mesh for the density of states, spin-polarised): 4.0 min on 16 vCPUs (AMD EPYC)."]}}